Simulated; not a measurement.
{"formula": "RaGaSnH", "space_group": "P3m1", "property": "refractive index and optical absorption", "method": {"name": "r²SCAN+rVV10 by independent particles, moved to HSE06's gap, without excitons, local fields, phonons or spin–orbit coupling", "program": "dft", "known_error": "In our tests on 54 crystals with direct gaps over 1.2 eV, it missed the refractive index measured below the gap by 3% on average, while Abbe numbers were about a quarter too high, and absorption near the edge was often only half the measured."}, "notes": ["The remaining notes are on the crystal's structure and ground state.", "Nearly all the compounds of Ra from which the hull is built are copies of like elements' compounds, so a missing competing phase is likelier than usual.", "With spin–orbit coupling a gap in r²SCAN+rVV10 is usually too narrow, so it needn't be nearer the real one than the gap without."], "caution": "Some of these results are doubtful; see the notes after them.", "values": {"refractive_index_at_long_wavelengths": 3.84, "electronic_permittivity": 14.7, "refractive_index_at_589_nm": 4.6, "refractive_index_at_589_nm_by_polarisation": {"across c": 4.85, "along c": 4.08}, "birefringence_at_long_wavelengths": 0.959, "birefringence_at_589_nm": 0.772, "abbe_number": null, "onset_of_direct_absorption_at_1_per_μm_eV": 0.72, "onset_above_band_gap_eV": 0.03, "onset_of_direct_absorption_at_10_per_μm_eV": 1.34, "direct_absorption_at_589_nm_per_μm": 19, "efficiency_of_an_ideal_solar_cell_0.5_μm_thick_by_direct_absorption_percent": 22.4}, "structure": {"cell": {"a": 4.599, "c": 5.518}, "sites": [["Ra", "1a", 0, 0, 0], ["Ga", "1b", "1/3", "2/3", 0.4262], ["Sn", "1c", "2/3", "1/3", 0.5416], ["H", "1b", "1/3", "2/3", 0.116]], "relaxed_in": "r²SCAN+rVV10", "starting_structure": "a guess, made by putting other elements into another crystal's structure, with its cell estimated from like compounds, by learned potentials and a fit to DFT's volumes"}, "ground_state": {"method": "r²SCAN+rVV10", "program": "dft", "energy_above_hull_meV_per_atom": 0, "magnetic_order": "none"}, "notes_on_the_results": {"notes": ["Every transition is moved up by 0.27 eV, which makes the least direct gap 0.69 eV, as in HSE06. That is also its band gap.", "The transition across r²SCAN+rVV10's least direct gap, at A, is allowed: its Kane energy 2|p|²/m is 12.23 eV, as a mean over polarisations (18 across c and 0.00 along c). That is summed over the 2 transitions within about 0.03 eV of the lowest.", "Some polarisation reaches 1 per μm at 0.71 eV, and at 1.43 eV all of them do, a spread of 0.72 eV. By axis, it is first reached at 0.71 eV across c and 1.43 eV along c.", "Up to 8 eV, the mean ε₂, smoothed by 0.1 eV, has a peak of 25 at 2.6 eV.", "Light of 589 nm lies above the direct gap, so the index there is the real part of a complex one, which we haven't tested and which can change fast with the wavelength. The mean index rises by 0.2158 from 656 to 486 nm, for an Abbe number of 16.7, which doesn't count, since the crystal absorbs at or near those wavelengths.", "Sunlight (AM1.5G) offers 60.9 mA/cm² above the band gap of 0.69 eV, of which a film 500 nm thick on a mirror, with no reflection at its front, absorbs 58.4. With only the radiative loss of a perfect absorber with that gap, a film's efficiency would be 22.4%.", "Spin–orbit coupling, which is left out, narrows the least direct gap by 0.15 eV, and may move the onsets by as much.", "The onsets share the error of HSE06's gap. In our tests on 27 semiconductors to which it gave under 1 eV, HSE06 missed the measured gap by 0.2 eV on average.", "The remaining notes are on the crystal's structure and ground state.", "In r²SCAN+rVV10, a gap as narrow as this crystal's is often half the real one, or less."]}, "run_times": {"this_property": ["HSE06 single point with band energies (4 atoms, 144 k-points, bands at 1 k-point): 16 s on 16 vCPUs (Intel Xeon).", "r²SCAN+rVV10 single point with independent-particle optics, 2 runs (4 atoms, 448 k-points): 41 s (1 k-point for the optics, 11 empty bands) and 8.7 min (25 empty bands, k·p interpolation between the k-points) on 4 vCPUs (Intel Xeon).", "Together these used 42 vCPU-minutes."]}}